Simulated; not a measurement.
{"material": "amorphous SiO₂/largely crystalline HfO₂ with an oxide layer of 50% Bi and 50% Ge", "family": "dipole layers between amorphous silica and largely crystalline hafnia", "design": {"dopant": "Ge", "codopant": "Bi", "share": 50}, "added_cations_1e14_per_cm2": {"Bi": 3.63, "Ge": 3.63}, "method": "Learned potentials made this structure. NEP89 quenched the two films, and PET-MAD relaxed them, and then, with every mass set to 25 u, melted the middle of the stack at 5000 K, held it at 3200 K for 4.5 ps, cooled it to 1400 K in 9 ps and then to 100 K, and relaxed it. r²SCAN at 500 eV (PAW, Γ point, dipole correction) then relaxed it for up to 12 steps, towards 0.12 eV/Å. Atoms tagged 0 stayed where the potentials put them, and those tagged 2 moved as one body. The undoped stacks' and crystalline oxides' values were calculated beforehand in the DFT code, with the same PAW files. A threshold shift is the vacuum step of a blank, which is the same stack with a layer of HfO₂, less this stack's.", "check_against_measurements": "This method missed its check: for six elements, differences between mean shifts were 0.32 V off, where 0.25 was allowed and predicting no change gives 0.44. That supports a large change's direction, and not its size. The other quantities are unchecked. No measured shift was compared for Bi. No measured shift was compared for Ge.", "limits": "There is no silicon channel, gate metal or fixed charge, and the layer was put at the interface by hand. The potentials have no explicit long-range electrostatics. PET-MAD's energies favour large dipoles more than r²SCAN's do, so it probably exaggerates differences between layers. The slab's free faces can set its gap. The melt's height is fixed by an assumed volume for each oxide, which the added thickness mostly repeats.", "note": "This is one small glass. Its step scatters from glass to glass by 0.6 to 1.2 V, depending on the layer, so only the mean of many is a prediction. A state's shares are as the DFT code divides it among the atoms, and another division would give other shares.", "zero_of_the_shifts": "The blank only adds HfO₂ to HfO₂, which should shift nothing, yet its vacuum step lies 0.26 ± 0.05 V from that of the stack with no layer, for an unknown cause. So the zero of these shifts is unsure by about that much, and those from the blank were mostly more negative than the measured ones.", "threshold_shift_of_all_cells_V": {"mean": -0.493, "standard_error": 0.067, "cells": 128, "mean_from_the_stack_with_no_layer": -0.228}, "r2SCAN": {"vacuum_step_hafnia_less_silica_eV": -0.197, "slab_gap_eV": 2.556, "highest_filled_state_shares": {"O": 0.95, "Si": 0.0, "Hf": 0.04, "Ge": 0.0, "Bi": 0.0}, "lowest_empty_state_shares": {"O": 0.42, "Si": 0.0, "Hf": 0.04, "Ge": 0.01, "Bi": 0.53}, "threshold_shift_V": -1.747, "largest_force_left_eV_per_angstrom": 0.056, "dopants": {"Bi": {"effective_coordination_number": 3.48, "oxygen_bond_angstrom": 2.177, "share_of_its_oxygens_on_Si": 0.15, "share_of_its_oxygens_on_Hf": 0.92}, "Ge": {"effective_coordination_number": 4.02, "oxygen_bond_angstrom": 1.754, "share_of_its_oxygens_on_Si": 0.5, "share_of_its_oxygens_on_Hf": 0.36}}, "Si_O_Si_bridges": 43, "oxygens_on_one_Si": 10, "O_O_bonds": 0}, "structure_from_the_learned_potentials": {"cell_angstrom": [10.5, 10.5, 30.0], "elements": "O O O O O Si Si O Si Si Si Si O O O O O O Si O O O Si O Si Si O Si Si O O O O O O Si O O O O Si O O O O Si Si Si O O O Si Si Si O O O O O O O Si O O O Si O O Si Si O O Hf Hf O Hf Hf O Hf O O O O O Hf O O O O Hf O O Hf Hf Hf Hf Hf O Hf O O Hf Hf O O O O O O O O Hf O O Hf O Hf O O O O O Hf O O Hf O O O O O Hf O O O O Hf O Hf O O O Hf O O O O O Ge O Ge Bi Bi Ge Bi O O O O O O O Bi O O Ge", "tags": "1110001010101101001111000100110001011100111010110101001111011100011100002121211222111211111221211111222121112222222222212111111221222111211212221111111111111111111111", "positions_angstrom": [[7.461, 0.478, 10.218], [1.036, 8.065, 9.59], [9.492, 8.366, 16.241], [3.056, 2.138, 5.558], [9.836, 2.84, 7.851], [6.588, 8.017, 8.807], [9.31, 9.24, 12.227], [6.633, 6.939, 7.603], [2.65, 8.224, 9.524], [5.746, 5.693, 7.115], [6.105, 5.527, 12.739], [9.728, 3.36, 6.296], [9.567, 9.577, 10.655], [3.76, 1.678, 12.218], [7.892, 8.933, 8.653], [4.7, 9.561, 12.558], [4.562, 0.267, 6.725], [6.863, 2.815, 7.791], [7.974, 6.888, 11.142], [5.652, 3.686, 16.19], [8.732, 2.225, 11.639], [6.688, 7.446, 10.307], [1.737, 2.535, 6.392], [1.404, 1.349, 7.468], [3.181, 6.99, 6.971], [0.3, 6.67, 9.959], [0.522, 5.616, 8.8], [4.098, 9.515, 7.592], [0.674, 0.249, 13.741], [3.931, 9.431, 16.187], [2.936, 9.624, 8.743], [5.341, 8.984, 8.481], [10.031, 4.957, 6.421], [0.558, 1.334, 12.557], [1.696, 6.51, 6.57], [10.36, 2.284, 11.471], [3.348, 8.092, 10.962], [3.065, 7.596, 13.534], [3.284, 7.019, 8.605], [5.412, 4.876, 8.477], [4.814, 0.644, 12.919], [0.382, 1.825, 10.0], [7.443, 5.536, 11.832], [1.871, 3.975, 7.16], [5.245, 6.882, 12.454], [6.883, 3.196, 6.196], [2.613, 6.295, 14.394], [1.452, 4.846, 12.07], [3.531, 8.483, 6.469], [1.05, 6.19, 11.293], [0.426, 2.668, 5.436], [4.108, 8.046, 12.371], [5.512, 3.273, 8.591], [0.095, 1.511, 8.423], [9.201, 6.709, 10.132], [8.51, 7.841, 12.35], [0.177, 9.316, 13.074], [0.258, 3.795, 11.85], [6.562, 4.777, 6.066], [6.244, 1.303, 12.444], [8.276, 10.389, 12.747], [8.606, 10.1, 9.441], [9.449, 0.382, 8.325], [4.343, 6.039, 6.391], [8.344, 2.953, 5.588], [7.656, 1.019, 11.734], [5.254, 2.875, 10.137], [6.574, 5.509, 14.304], [0.892, 5.282, 7.261], [4.426, 1.811, 6.349], [4.299, 2.592, 7.772], [5.72, 2.302, 5.501], [7.398, 1.755, 24.134], [0.369, 3.066, 20.447], [2.145, 0.611, 24.554], [8.975, 0.228, 19.598], [3.897, 1.762, 24.134], [5.072, 8.318, 18.638], [3.768, 7.758, 17.223], [2.142, 5.865, 24.562], [0.394, 3.015, 22.555], [9.145, 8.305, 24.503], [5.255, 6.603, 16.427], [0.334, 6.518, 18.833], [3.929, 4.895, 20.096], [5.65, 0.611, 24.557], [6.932, 1.158, 19.722], [0.956, 1.454, 19.581], [5.847, 1.354, 17.253], [7.338, 2.947, 20.458], [3.277, 2.043, 16.331], [0.392, 5.54, 22.747], [3.892, 7.015, 24.131], [2.099, 10.482, 18.99], [9.145, 9.672, 23.025], [5.848, 10.231, 18.696], [6.987, 7.75, 20.392], [5.14, 6.608, 20.536], [0.482, 7.999, 20.396], [8.977, 0.869, 17.567], [9.142, 5.863, 24.564], [0.394, 1.758, 24.134], [5.646, 9.676, 23.029], [5.688, 4.084, 20.883], [5.644, 5.867, 24.561], [2.088, 9.543, 20.866], [7.403, 6.664, 18.628], [2.23, 6.91, 20.798], [7.397, 0.29, 22.736], [5.644, 3.053, 24.509], [9.146, 3.05, 24.517], [2.144, 9.679, 23.025], [2.142, 8.306, 24.497], [0.394, 8.266, 22.544], [7.395, 7.012, 24.134], [0.394, 0.293, 22.739], [9.144, 4.422, 23.042], [7.404, 3.013, 22.555], [5.641, 8.307, 24.503], [5.593, 9.314, 20.865], [3.896, 8.267, 22.545], [3.283, 5.906, 18.366], [9.028, 5.583, 19.161], [9.103, 4.354, 20.851], [3.99, 0.426, 18.988], [10.236, 10.051, 16.758], [1.509, 5.379, 13.617], [7.4, 8.262, 22.547], [3.894, 5.539, 22.748], [7.618, 9.24, 19.203], [3.898, 0.293, 22.741], [5.645, 4.427, 23.039], [2.147, 3.052, 24.509], [9.147, 1.901, 20.668], [2.127, 4.149, 20.768], [2.504, 8.454, 18.641], [0.393, 7.014, 24.131], [6.683, 9.47, 16.732], [3.751, 8.144, 20.413], [9.144, 0.606, 24.555], [9.495, 9.522, 21.027], [7.397, 5.539, 22.747], [2.142, 4.426, 23.038], [3.897, 3.015, 22.552], [4.841, 0.755, 14.551], [4.198, 3.428, 18.698], [10.23, 0.577, 14.994], [1.7, 0.066, 16.913], [3.085, 0.371, 15.726], [9.029, 7.059, 20.554], [4.641, 2.656, 17.251], [6.842, 0.596, 15.534], [8.868, 3.32, 17.031], [4.257, 3.222, 11.536], [1.411, 5.359, 17.472], [10.378, 3.794, 18.54], [9.138, 5.448, 16.944], [3.762, 5.15, 14.587], [2.226, 6.855, 15.879], [5.335, 4.135, 12.535], [0.076, 9.501, 18.774], [7.688, 3.819, 18.652], [7.722, 7.265, 16.522], [2.235, 0.17, 14.193], [2.827, 4.222, 11.447], [5.269, 5.2, 15.448]]}, "structure_after_r2SCAN": {"cell_angstrom": [10.5, 10.5, 30.0], "elements": "O O O O O Si Si O Si Si Si Si O O O O O O Si O O O Si O Si Si O Si Si O O O O O O Si O O O O Si O O O O Si Si Si O O O Si Si Si O O O O O O O Si O O O Si O O Si Si O O Hf Hf O Hf Hf O Hf O O O O O Hf O O O O Hf O O Hf Hf Hf Hf Hf O Hf O O Hf Hf O O O O O O O O Hf O O Hf O Hf O O O O O Hf O O Hf O O O O O Hf O O O O Hf O Hf O O O Hf O O O O O Ge O Ge Bi Bi Ge Bi O O O O O O O Bi O O Ge", "tags": "1110001010101101001111000100110001011100111010110101001111011100011100002121211222111211111221211111222121112222222222212111111221222111211212221111111111111111111111", "positions_angstrom": [[7.487, 0.462, 10.245], [1.066, 8.044, 9.637], [9.527, 8.341, 16.355], [3.056, 2.138, 5.558], [9.836, 2.84, 7.851], [6.588, 8.017, 8.807], [9.35, 9.226, 12.234], [6.633, 6.939, 7.603], [2.675, 8.223, 9.55], [5.746, 5.693, 7.115], [6.132, 5.502, 12.775], [9.728, 3.36, 6.296], [9.592, 9.561, 10.654], [3.815, 1.638, 12.248], [7.892, 8.933, 8.653], [4.743, 9.526, 12.606], [4.562, 0.267, 6.725], [6.863, 2.815, 7.791], [7.988, 6.872, 11.158], [5.684, 3.671, 16.252], [8.763, 2.211, 11.664], [6.711, 7.425, 10.297], [1.737, 2.535, 6.392], [1.404, 1.349, 7.468], [3.181, 6.99, 6.971], [0.333, 6.643, 9.992], [0.522, 5.616, 8.8], [4.098, 9.515, 7.592], [0.7, 0.206, 13.784], [3.944, 9.4, 16.251], [2.936, 9.624, 8.743], [5.341, 8.984, 8.481], [10.031, 4.957, 6.421], [0.578, 1.282, 12.58], [1.696, 6.51, 6.57], [10.393, 2.25, 11.501], [3.402, 8.095, 10.97], [3.083, 7.555, 13.547], [3.284, 7.019, 8.605], [5.412, 4.876, 8.477], [4.862, 0.611, 12.977], [0.388, 1.816, 10.004], [7.465, 5.525, 11.855], [1.871, 3.975, 7.16], [5.278, 6.859, 12.469], [6.883, 3.196, 6.196], [2.647, 6.265, 14.442], [1.501, 4.805, 12.109], [3.531, 8.483, 6.469], [1.104, 6.133, 11.296], [0.426, 2.668, 5.436], [4.136, 8.022, 12.405], [5.512, 3.273, 8.591], [0.095, 1.511, 8.423], [9.235, 6.686, 10.17], [8.522, 7.841, 12.349], [0.218, 9.28, 13.078], [0.307, 3.753, 11.886], [6.562, 4.777, 6.066], [6.282, 1.278, 12.47], [8.326, 10.374, 12.762], [8.62, 10.09, 9.453], [9.449, 0.382, 8.325], [4.343, 6.039, 6.391], [8.344, 2.953, 5.588], [7.692, 1.002, 11.765], [5.27, 2.866, 10.135], [6.596, 5.48, 14.336], [0.892, 5.282, 7.261], [4.426, 1.811, 6.349], [4.299, 2.592, 7.772], [5.72, 2.302, 5.501], [7.427, 1.683, 24.239], [0.409, 3.019, 20.564], [2.174, 0.539, 24.659], [8.99, 0.165, 19.691], [3.927, 1.69, 24.239], [5.095, 8.273, 18.722], [3.799, 7.731, 17.317], [2.171, 5.793, 24.667], [0.424, 2.943, 22.66], [9.174, 8.232, 24.608], [5.275, 6.585, 16.47], [0.357, 6.498, 18.922], [3.972, 4.841, 20.214], [5.679, 0.539, 24.662], [6.959, 1.101, 19.825], [1.038, 1.45, 19.662], [5.878, 1.336, 17.346], [7.378, 2.883, 20.569], [3.333, 2.019, 16.365], [0.422, 5.468, 22.852], [3.922, 6.943, 24.237], [2.134, 10.446, 19.092], [9.175, 9.6, 23.13], [5.869, 10.191, 18.8], [7.02, 7.703, 20.513], [5.171, 6.558, 20.629], [0.517, 7.954, 20.503], [8.989, 0.838, 17.646], [9.172, 5.791, 24.67], [0.424, 1.686, 24.24], [5.676, 9.604, 23.134], [5.718, 4.017, 20.969], [5.674, 5.795, 24.666], [2.108, 9.493, 20.955], [7.423, 6.597, 18.747], [2.262, 6.859, 20.89], [7.427, 0.218, 22.842], [5.674, 2.981, 24.614], [9.175, 2.978, 24.622], [2.174, 9.606, 23.13], [2.171, 8.234, 24.602], [0.423, 8.194, 22.65], [7.425, 6.94, 24.239], [0.423, 0.221, 22.844], [9.174, 4.35, 23.147], [7.434, 2.94, 22.661], [5.67, 8.235, 24.608], [5.625, 9.252, 20.962], [3.925, 8.195, 22.65], [3.317, 5.887, 18.464], [9.062, 5.536, 19.277], [9.135, 4.299, 20.956], [4.024, 0.378, 19.099], [10.265, 10.034, 16.851], [1.552, 5.343, 13.648], [7.429, 8.19, 22.652], [3.923, 5.467, 22.854], [7.635, 9.173, 19.29], [3.928, 0.221, 22.846], [5.674, 4.355, 23.144], [2.176, 2.98, 24.614], [9.19, 1.843, 20.737], [2.164, 4.097, 20.874], [2.527, 8.42, 18.725], [0.422, 6.942, 24.236], [6.697, 9.429, 16.816], [3.781, 8.089, 20.518], [9.173, 0.534, 24.66], [9.518, 9.466, 21.116], [7.426, 5.467, 22.853], [2.171, 4.353, 23.143], [3.926, 2.943, 22.657], [4.891, 0.714, 14.601], [4.196, 3.41, 18.752], [10.244, 0.498, 15.038], [1.726, 0.072, 16.995], [3.095, 0.342, 15.803], [9.064, 7.001, 20.666], [4.673, 2.639, 17.317], [6.877, 0.561, 15.64], [8.925, 3.291, 17.128], [4.303, 3.181, 11.569], [1.452, 5.331, 17.579], [10.436, 3.786, 18.644], [9.162, 5.425, 17.054], [3.81, 5.129, 14.607], [2.27, 6.818, 15.926], [5.387, 4.098, 12.55], [0.11, 9.485, 18.858], [7.741, 3.764, 18.753], [7.756, 7.244, 16.671], [2.257, 0.159, 14.252], [2.872, 4.179, 11.481], [5.301, 5.181, 15.498]]}, "run_times": ["melt and quench of 2 cells with the learned potential PET-MAD, 64 runs (166 atoms): 2,166 to 7,622 s each on 4 vCPUs (AMD EPYC, Intel Xeon).", "r²SCAN relaxation, 128 runs (166 atoms): 136 to 1,329 s each on 16 vCPUs (AMD EPYC, Intel Xeon).", "HSE06 single point, 4 runs (166 atoms): 404 to 640 s each on 16 vCPUs (AMD EPYC, Intel Xeon)."]}